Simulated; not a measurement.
{"formula": "YBi2O4Cl", "space_group": "P4/mmm", "property": "band gap under pressure", "method": {"name": "r²SCAN, from cells of slightly less and more volume with the shape and atoms relaxed, at 0 K", "program": "dft", "known_error": "In our tests of r²SCAN on nine mostly stiff crystals without moments, the gap's dE/d ln V was on average 1.0 eV from the measured one and its dE/dP 7 meV per GPa, though a soft crystal's error per GPa can be many times that."}, "notes": ["The slopes leave out spin–orbit coupling, which can change them.", "The remaining notes are on the crystal's structure and ground state.", "The gap in r²SCAN is typically 20 to 30% too narrow, by our tests.", "With spin–orbit coupling a gap in r²SCAN is usually too narrow, so it needn't be nearer the real one than the gap without."], "structure": {"cell": {"a": 3.86, "c": 8.981}, "sites": [["Y", "1a", 0, 0, 0], ["Bi", "2h", 0.5, 0.5, 0.2773], ["O", "4i", 0, 0.5, 0.1538], ["Cl", "1b", 0, 0, 0.5]], "relaxed_in": "r²SCAN", "starting_structure": "a measured one from the Crystallography Open Database"}, "values": {"gap_slope_with_pressure_meV_per_GPa": -19.4, "gap_slope_with_log_volume_eV": 1.35, "least_direct_gap_slope_with_log_volume_eV": 2.19, "hydrostatic_bulk_modulus_GPa": 69.7}, "ground_state": {"method": "r²SCAN", "program": "dft", "energy_above_hull_meV_per_atom": 0, "band_gap_eV": 1.87, "band_gap_with_spin_orbit_eV": 1.68, "magnetic_order": "none"}, "notes_on_the_results": {"notes": ["With 2% less and more volume (steps of 0.02 in ln V), and the shape and atoms relaxed, the pressure changes by +1.48 and −1.31 GPa, which is a bulk modulus of 69.7 GPa. Each 1% of volume changes a by 0.18% and c by 0.64%.", "The r²SCAN gap changes by −25 meV when squeezed and by +29 meV when stretched, so dE/d ln V is 1.35 eV and dE/dP is −19.4 meV per GPa.", "The least direct gap changes by −45 meV when squeezed and by +42 meV when stretched, so its dE/d ln V is 2.19 eV and its dE/dP is −31.4 meV per GPa."]}, "run_times": {"this_property": ["r²SCAN relaxation in a fixed cell, 5 runs (8 atoms, 294 k-points): from 11 s (1 step) to 19 s (4 steps) on 4 vCPUs (AMD EPYC), summing to 75 s.", "r²SCAN single point with band energies, 3 runs (8 atoms, 72 k-points, bands at 25 k-points): 6 to 7 s each on 4 vCPUs (AMD EPYC), summing to 19 s.", "Together these used 6.3 vCPU-minutes."]}}